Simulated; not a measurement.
{"molecule": "HfF(OH)2", "what": "How fluorodihydroxohafnium ionises, takes up an electron and breaks into ions, in the gas", "formula": "H2FHfO2", "ligands": {"OH": "hydroxo"}, "about": "Each species is calculated as one molecule in vacuum, in its lowest form found. Molecules are chosen to fill series, and some have never been made.", "series": ["The ions of MF(OH)2, in the gas", "The ions of Hf(OH)2X, in the gas", "The ions of HfFX2, in the gas", "The ions of HfFₙ(OH)2, in the gas", "The ions of HfF₃₋ₙ(OH)ₙ, in the gas", "The ions of HfF(OH)ₙ, in the gas", "Ions by the loss of F from MF(OH)2, in the gas", "Ions by the loss of X from Hf(OH)2X, in the gas", "Ions by the loss of F from HfFX2, in the gas", "Ions by the loss of F from HfF₃₋ₙ(OH)ₙ, in the gas", "Ions by the loss of F from HfF(OH)ₙ, in the gas", "Ions by the loss of OH from MF(OH)2, in the gas", "Ions by the loss of OH from Hf(OH)2X, in the gas", "Ions by the loss of X from HfFX2, in the gas", "Ions by the loss of OH from HfFₙ(OH)2, in the gas", "Ions by the loss of OH from HfF₃₋ₙ(OH)ₙ, in the gas", "Ions by the loss of OH from HfF(OH)ₙ, in the gas"], "method": {"program": "PySCF 2.15.1, with density fitting. Our own code converges most of its orbitals, by direct minimisation, moves the atoms, and does some of its sums in a faster order.", "structures": "Relaxed in ωB97X-D3(BJ) and def2-TZVP (def2-SVP on C and H past 12 atoms), with core potentials beyond Kr, and with diffuse s and p functions for an anion. Differences of its forces gave the harmonic vibrations. Hirshfeld's charges and spins rest on spherical, spin-restricted Hartree–Fock atoms in their ground configurations, with fractional fillings.", "search": "A neutral's shapes, conformers and spins were searched with the learned potential OrbMol-v2, and then with DFT. Each ion was relaxed in its likely spins, first in def2-SVP, from the neutral's structure, from forms that the potential proposed and, with up to 8 atoms, from stretched and bent ones. It's the lowest form that any start reached, even if its bonds changed. Other isomers weren't searched for, and may lie lower.", "energies": "Differences of single points on those structures, with all electrons and scalar relativity (X2C), in x2c-TZVPPall with diffuse s, p and d functions (on H, x2c-TZVPall with a diffuse s). Each electronic state is the lowest found in ωB97X-D3(BJ), and the other methods start from it. Open shells are unrestricted, and so is a singlet where that was found to lower it. The main method is ωB97M-V, whose VV10 term is added after convergence, and B2GP-PLYP is a double hybrid. Each species has the spin that is lowest in ωB97M-V, unless all three other functionals put another lower. PBE0, and r²SCAN more so, tend to spread a hole or an extra electron too widely, which makes such ions too stable. An anion counts only if it holds its electron, in ωB97M-V and at its own structure, since the energy of one that doesn't depends on the basis.", "CCSD(T)": "On BHandHLYP's determinant of the same state, in x2c-QZVPPall with diffuse s to f functions (on H, x2c-TZVPPall with diffuse s and p). The empty orbitals are cut to the natural ones with fillings over about 10⁻⁴, and MP2 adds the rest. The valence is correlated, with the outer core of groups 1 to 12 and the filled d shell of groups 13 and 14. It isn't extrapolated to a complete basis.", "shared_terms": "Every method's value includes the same spin–orbit shift, from two-component X2C with Boettger's screening, in a split-valence basis, with 30% exact and 70% non-collinear Slater exchange, whose spin part is scaled where a transition metal's spin would otherwise change. In tests that scaling itself lowered a state by up to 0.14 eV (2% of an ionisation energy), and which states had it isn't recorded. The shift can also miss much of a degenerate level's lowering, which matters most in small radicals of heavy metals. Adiabatic values and thresholds are for 0 K, with the same unscaled zero-point energies. Vertical ones have none. An affinity is positive where the anion lies below the neutral.", "neutrals_whose_search_was_refined_in_PBE0-D3(BJ)_in_dft": ["HfF(OH)2", "Hf(OH)2", "OH"]}, "checks_against_measurements": ["On 24 measured vertical ionisation energies of transition metals' compounds (d⁰ and d¹⁰ halides and oxides, metallocenes and two carbonyls), ωB97M-V is off by a mean of 0.22 eV (2.3%), which passes the limit of 5% that was set beforehand, as do its trends. It had no case like this one, so this counts as unchecked.", "On 23 measured adiabatic ionisation energies of transition metals' compounds (small oxides, carbonyls, Cp compounds and three monofluorides), ωB97M-V is off by a mean of 0.22 eV (2.9%), which passes the limit of 5% that was set beforehand, as do its trends. It had no case like this one, so this counts as unchecked.", "On 36 measured adiabatic electron affinities of transition metals' compounds (mostly oxides and carbonyls, with only two halides), ωB97M-V is off by a mean of 0.20 eV (9.8%), which passes the limit of 12% that was set beforehand, as do its trends. It had no case like this one, so this counts as unchecked.", "On 14 measured vertical detachment energies (two thirds of them of metal halides' closed-shell anions), ωB97M-V is off by a mean of 0.13 eV (2.7%), but that is too few to judge. It gave no value for 1 more. Its mean signed error is -2.0%, and its largest is 0.22 eV. Its differences between related molecules are 17% off, and 5 of the 5 that are clearly not zero have the right sign. The other methods' mean errors are PBE0-D3(BJ) 11.1% on 14, r²SCAN-D4 15.0% on 14, B2GP-PLYP-D3(BJ) 5.4% on 14, CCSD(T) 1.2% on 14.", "On 16 measured thresholds of dissociative ionisation (of halomethanes, three hydrides and three carbonyls), ωB97M-V is off by a mean of 0.25 eV (2.1%), which passes the limit of 3% that was set beforehand, as do its trends. It had no case like this one, so this counts as unchecked.", "Vertical affinities and the other thresholds have no check of their own."], "check_of_the_search": "120 of these molecules, of up to 25 atoms, were drawn at random and calculated again from other starts, with twice the search. Of 63 main-group ones, 59 kept their ionisation energies and adiabatic affinity within 0.05 eV (about 0.5% of an ionisation energy), and in 1 a value changed by over 0.2 eV or only one search found the ion. Of 57 with a transition metal, 54 kept their ionisation energies and adiabatic affinity within 0.05 eV (about 0.5% of an ionisation energy), and in none a value changed by over 0.2 eV or only one search found the ion.", "check_in_a_second_code": "Psi4 1.11 repeated ωB97M-V's single points for 56 small molecules drawn at random, from its own first guess and with no search for the electronic state. Of 99 adiabatic ionisation energies and affinities, 88 agree within 0.02 eV (about 0.2% of an ionisation energy, or 1% of an affinity), and 9 differ by over 0.1 eV. In 8 of those Psi4's total energies are the higher, as they would be if it stopped in a higher state. The median difference is 0.3 meV. ", "ionisation": {"vertical_ionisation_energy": {"eV": {"ωB97M-V": 7.14, "PBE0-D3(BJ)": 7.24, "r²SCAN-D4": 7.3, "B2GP-PLYP-D3(BJ)": 7.17, "CCSD(T)": 7.15}, "agreement": "They agree on its sign, and span 0.16 eV (2% of ωB97M-V's).", "of_which_eV": {"spin–orbit": 0.01}}, "adiabatic_ionisation_energy": {"eV": {"ωB97M-V": 6.87, "PBE0-D3(BJ)": 6.91, "r²SCAN-D4": 6.93, "B2GP-PLYP-D3(BJ)": 6.91, "CCSD(T)": 6.93}, "agreement": "They agree on its sign, and span 0.06 eV (1% of ωB97M-V's).", "of_which_eV": {"zero-point": 0.05, "spin–orbit": -0.04}}, "the_ion's_relaxation_from_the_neutral's_structure_in_ωB97M-V_eV": -0.28, "the_orbital_that_is_emptied_in_ωB97M-V": {"percent_on": {"Hf 5d": 51, "Hf 6s": 43, "beyond the free atoms' filled and partly filled shells": 5}, "rms_radius_Å": 1.7, "without_that_electron_it_is_a": "singlet"}}, "attachment": {"vertical_electron_affinity": {"eV": {"ωB97M-V": 0.54, "PBE0-D3(BJ)": 0.5, "r²SCAN-D4": 0.4, "B2GP-PLYP-D3(BJ)": 0.59, "CCSD(T)": 0.67}, "agreement": "They agree on its sign, and span 0.27 eV (50% of ωB97M-V's).", "of_which_eV": {"spin–orbit": 0.0}}, "adiabatic_electron_affinity": {"eV": {"ωB97M-V": 0.68, "PBE0-D3(BJ)": 0.63, "r²SCAN-D4": 0.55, "B2GP-PLYP-D3(BJ)": 0.69, "CCSD(T)": 0.77}, "agreement": "They agree on its sign, and span 0.22 eV (32% of ωB97M-V's).", "of_which_eV": {"zero-point": 0.05, "spin–orbit": -0.02}}, "anion's_vertical_detachment_energy": {"eV": {"ωB97M-V": 1.19, "PBE0-D3(BJ)": 1.11, "r²SCAN-D4": 1.03, "B2GP-PLYP-D3(BJ)": 1.19, "CCSD(T)": 1.28}, "agreement": "They agree on its sign, and span 0.25 eV (21% of ωB97M-V's).", "of_which_eV": {"spin–orbit": 0.0}}, "the_ion's_relaxation_from_the_neutral's_structure_in_ωB97M-V_eV": -0.11, "the_extra_electron's_orbital_in_the_relaxed_anion_in_ωB97M-V": {"percent_on": {"Hf 6s": 51, "Hf 5d": 35, "beyond the free atoms' filled and partly filled shells": 9}, "rms_radius_Å": 2.2, "without_that_electron_it_is_a": "doublet"}}, "breaking": {"a_threshold_is": "The least energy that an electron has to bring, for two parts at rest in their lowest forms. An ion can appear later than that, since no barrier or rate of breaking is calculated, and attachment happens only at the molecule's resonances, which aren't calculated either. A negative threshold means that the step gives out energy. To break a bond into neutrals or an ion pair, an electron usually has to excite the molecule first, which can take several eV more than the energy given. Only the breaks that are listed were calculated, and another, such as one within a ligand or the loss of H2 or HX, may need less.", "breaks": [{"parts": [{"species": "Hf(OH)2", "name": "dihydroxohafnium", "spins": {"Hf(OH)2": "singlet", "Hf(OH)2⁺": "doublet", "Hf(OH)2⁻": "doublet"}, "in_ωB97M-V_eV": {"adiabatic ionisation energy": 6.66, "adiabatic electron affinity": 0.1}}, {"species": "F", "name": "fluorine atom", "spins": {"F": "doublet", "F⁺": "triplet", "F⁻": "singlet"}, "in_ωB97M-V_eV": {"adiabatic ionisation energy": 17.43, "adiabatic electron affinity": 3.34}}], "thresholds": [{"bond dissociation energy at 0 K": "HfF(OH)2 → Hf(OH)2 + F", "eV": {"ωB97M-V": 6.57, "PBE0-D3(BJ)": 6.72, "r²SCAN-D4": 7.19, "B2GP-PLYP-D3(BJ)": 6.66, "CCSD(T)": 6.56}, "agreement": "They agree on its sign, and span 0.63 eV (10% of ωB97M-V's).", "of_which_eV": {"zero-point": -0.02, "spin–orbit": 0.03}}, {"dissociative ionisation": "e⁻ + HfF(OH)2 → Hf(OH)2⁺ + F + 2 e⁻", "eV": {"ωB97M-V": 13.23, "PBE0-D3(BJ)": 13.09, "r²SCAN-D4": 13.29, "B2GP-PLYP-D3(BJ)": 13.21, "CCSD(T)": 13.29}, "agreement": "They agree on its sign, and span 0.20 eV (2% of ωB97M-V's).", "of_which_eV": {"zero-point": -0.01, "spin–orbit": -0.01}, "dissociation_energy_of_HfF(OH)2⁺_into_these_in_ωB97M-V_eV": 6.36}, {"dissociative ionisation": "e⁻ + HfF(OH)2 → Hf(OH)2 + F⁺ + 2 e⁻", "eV": {"ωB97M-V": 23.99, "PBE0-D3(BJ)": 24.15, "r²SCAN-D4": 24.71, "B2GP-PLYP-D3(BJ)": 24.03, "CCSD(T)": 23.89}, "agreement": "They agree on its sign, and span 0.82 eV (3% of ωB97M-V's).", "of_which_eV": {"zero-point": -0.02, "spin–orbit": 0.04}, "dissociation_energy_of_HfF(OH)2⁺_into_these_in_ωB97M-V_eV": 17.13}, {"dissociative attachment": "e⁻ + HfF(OH)2 → Hf(OH)2⁻ + F", "eV": {"ωB97M-V": 6.46, "PBE0-D3(BJ)": 6.47, "r²SCAN-D4": 6.7, "B2GP-PLYP-D3(BJ)": 6.52, "CCSD(T)": 6.41}, "agreement": "They agree on its sign, and span 0.29 eV (4% of ωB97M-V's).", "of_which_eV": {"zero-point": -0.09, "spin–orbit": -0.05}, "dissociation_energy_of_HfF(OH)2⁻_into_these_in_ωB97M-V_eV": 7.14}, {"dissociative attachment": "e⁻ + HfF(OH)2 → Hf(OH)2 + F⁻", "eV": {"ωB97M-V": 3.23, "PBE0-D3(BJ)": 3.5, "r²SCAN-D4": 3.9, "B2GP-PLYP-D3(BJ)": 3.31, "CCSD(T)": 3.22}, "agreement": "They agree on its sign, and span 0.68 eV (21% of ωB97M-V's).", "of_which_eV": {"zero-point": -0.02, "spin–orbit": 0.04}, "dissociation_energy_of_HfF(OH)2⁻_into_these_in_ωB97M-V_eV": 3.91}, {"ion pair": "e⁻ + HfF(OH)2 → Hf(OH)2⁺ + F⁻ + e⁻", "eV": {"ωB97M-V": 9.89, "PBE0-D3(BJ)": 9.87, "r²SCAN-D4": 10.0, "B2GP-PLYP-D3(BJ)": 9.86, "CCSD(T)": 9.95}, "agreement": "They agree on its sign, and span 0.14 eV (1% of ωB97M-V's).", "of_which_eV": {"zero-point": -0.01, "spin–orbit": 0.0}}]}, {"parts": [{"species": "HfF(OH)", "name": "fluoro(hydroxo)hafnium", "spins": {"HfF(OH)": "singlet"}, "notes": ["Its ions weren't calculated here."]}, {"species": "OH", "name": "hydroxyl radical", "spins": {"OH": "doublet", "OH⁺": "triplet", "OH⁻": "singlet"}, "in_ωB97M-V_eV": {"adiabatic ionisation energy": 12.98, "adiabatic electron affinity": 1.7}}], "thresholds": [{"bond dissociation energy at 0 K": "HfF(OH)2 → HfF(OH) + OH", "eV": {"ωB97M-V": 5.36, "PBE0-D3(BJ)": 5.47, "r²SCAN-D4": 5.66, "B2GP-PLYP-D3(BJ)": 5.49, "CCSD(T)": 5.36}, "agreement": "They agree on its sign, and span 0.30 eV (6% of ωB97M-V's).", "of_which_eV": {"zero-point": -0.1, "spin–orbit": -0.01}}, {"dissociative ionisation": "e⁻ + HfF(OH)2 → HfF(OH) + OH⁺ + 2 e⁻", "eV": {"ωB97M-V": 18.33, "PBE0-D3(BJ)": 18.43, "r²SCAN-D4": 18.66, "B2GP-PLYP-D3(BJ)": 18.42, "CCSD(T)": 18.28}, "agreement": "They agree on its sign, and span 0.38 eV (2% of ωB97M-V's).", "of_which_eV": {"zero-point": -0.14, "spin–orbit": -0.01}, "dissociation_energy_of_HfF(OH)2⁺_into_these_in_ωB97M-V_eV": 11.47}, {"dissociative attachment": "e⁻ + HfF(OH)2 → HfF(OH) + OH⁻", "eV": {"ωB97M-V": 3.65, "PBE0-D3(BJ)": 3.9, "r²SCAN-D4": 4.05, "B2GP-PLYP-D3(BJ)": 3.75, "CCSD(T)": 3.58}, "agreement": "They agree on its sign, and span 0.47 eV (13% of ωB97M-V's).", "of_which_eV": {"zero-point": -0.09, "spin–orbit": -0.01}, "dissociation_energy_of_HfF(OH)2⁻_into_these_in_ωB97M-V_eV": 4.33}]}], "notes": ["Some or all of the channels that give an ion of HfF(OH) are missing here, and they may need much less than those given."]}, "structures": [{"species": "HfF(OH)2", "spin": "doublet", "⟨S²⟩_in_ωB97M-V": 0.75, "in_ωB97X-D3(BJ)": {"parts": [{"part": "Hf", "count": 1, "Hirshfeld_charge_e": 0.72, "Hirshfeld_spin": 0.96}, {"part": "F", "count": 1, "distances_Å": {"Hf–F": 1.928}, "Hirshfeld_charge_e": -0.3, "Hirshfeld_spin": 0.01}, {"part": "OH", "count": 2, "distances_Å": {"Hf–O": 1.924}, "Hirshfeld_charge_e": -0.21, "Hirshfeld_spin": 0.02}], "angles_degrees": {"F–Hf–O": [119], "O–Hf–O": [123]}, "zero_point_energy_eV": 0.717, "harmonic_wavenumbers_cm⁻¹": "46 138 144 196 280 347 358 616 682 702 4029 4030", "atoms_Å": "Hf 0.000 0.000 0.000; F -0.291 -1.853 0.447; O 1.103 0.421 -1.519; H 1.631 0.727 -2.250; O -0.827 1.355 1.087; H -1.194 2.091 1.566"}}, {"species": "HfF(OH)2⁺", "spin": "singlet", "starts_relaxed": {"by the learned potential": 30, "by DFT": 7}, "in_ωB97X-D3(BJ)": {"parts": [{"part": "Hf", "count": 1, "Hirshfeld_charge_e": 1.39}, {"part": "F", "count": 1, "distances_Å": {"Hf–F": 1.872}, "Hirshfeld_charge_e": -0.21}, {"part": "OH", "count": 2, "distances_Å": {"Hf–O": 1.864}, "Hirshfeld_charge_e": -0.09}], "angles_degrees": {"F–Hf–O": [112], "O–Hf–O": [114]}, "zero_point_energy_eV": 0.767, "harmonic_wavenumbers_cm⁻¹": "113 178 185 336 401 508 540 699 780 810 3910 3918", "atoms_Å": "Hf 0.000 0.000 0.000; F 1.488 -1.090 -0.319; O -0.603 -0.160 1.757; H -0.764 -0.123 2.703; O 0.303 1.760 -0.536; H 0.558 2.679 -0.646"}}, {"species": "HfF(OH)2⁻", "spin": "singlet", "spins_relaxed": ["singlet", "triplet"], "starts_relaxed": {"by the learned potential": 52, "by DFT": 9}, "in_ωB97X-D3(BJ)": {"parts": [{"part": "Hf", "count": 1, "Hirshfeld_charge_e": 0.06}, {"part": "F", "count": 1, "distances_Å": {"Hf–F": 1.96}, "Hirshfeld_charge_e": -0.35}, {"part": "OH", "count": 2, "distances_Å": {"Hf–O": 1.991}, "Hirshfeld_charge_e": -0.35}], "angles_degrees": {"F–Hf–O": [118], "O–Hf–O": [119]}, "zero_point_energy_eV": 0.67, "harmonic_wavenumbers_cm⁻¹": "78 127 134 211 216 379 396 557 584 607 3753 3770", "atoms_Å": "Hf 0.000 0.000 0.000; F 0.218 -1.788 0.773; O 0.444 0.261 -1.924; H 1.274 0.747 -2.039; O -1.273 1.260 0.870; H -0.827 1.974 1.348"}}], "run_times": ["ωB97X-D3(BJ) relaxations of a neutral species, with its vibrations, and its single points in four functionals and with spin–orbit coupling, and its ions at that structure, its Hartree–Fock orbitals and its dipole in small fields, in PySCF, 4 runs (1 to 6 atoms): 14 to 494 s each on 4 vCPUs (AMD EPYC, Intel Xeon).", "CCSD(T) in a quadruple-zeta basis, in PySCF, 6 runs (6 atoms): 89 to 328 s each on 16 vCPUs (AMD EPYC, Intel Xeon).", "search over the ions' shapes, conformers and spins, with the learned potential OrbMol-v2, 2 runs (5 to 6 atoms): 43 to 49 s each on 4 vCPUs (AMD EPYC).", "ωB97X-D3(BJ) relaxations of a cation, with its vibrations, and its single points in four functionals and with spin–orbit coupling, in PySCF, 4 runs (1 to 6 atoms): 10 to 443 s each on 4 vCPUs (AMD EPYC, Intel Xeon).", "ωB97X-D3(BJ) relaxations of an anion, with its vibrations, and its single points in four functionals and with spin–orbit coupling, in PySCF, 4 runs (1 to 6 atoms): 13 to 817 s each on 4 vCPUs (AMD EPYC).", "CCSD(T) in a quadruple-zeta basis, in PySCF, 4 runs (4 to 5 atoms): 61 to 476 s each on 8 vCPUs (AMD EPYC).", "CCSD(T) in a quadruple-zeta basis, in PySCF, 6 runs (1 to 2 atoms): 7 to 8 s each on 4 vCPUs (AMD EPYC).", "search over shapes, conformers and spins, with the learned potential OrbMol-v2 (4 atoms): 23 s on 4 vCPUs (AMD EPYC).", "ωB97X-D3(BJ) relaxations of a neutral species, with its vibrations, and its single points in four functionals and with spin–orbit coupling, in PySCF (4 atoms): 376 s on 4 vCPUs (AMD EPYC)."]}